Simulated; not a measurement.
{"formula": "Na6IrO6(O2)", "space_group": "P-1", "property": "plasma frequency and Fermi velocity", "method": {"name": "r²SCAN", "program": "The DFT code and BoltzTraP2 26.3.1", "known_error": "In our tests on 28 metals, its plasma frequencies missed the measured ones by 13% in the median and were mostly too high, most of all in the magnets Fe and FeSn, at 1.7 and 2.6 times the measured."}, "notes": ["BoltzTraP2 interpolated the bands from 1691 irreducible k-points. The sums over the Fermi surface are at 300 K, without spin–orbit coupling. The plasma frequency is Drude's, unscreened. All electrons are taken to have one mean free path λ, which isn't calculated. Correlations that make electrons heavier are left out.", "These are the figures of the magnetic order that is given, and can change much with that order.", "The remaining notes are on the crystal's structure and ground state.", "The ground state's two gaps alone don't show whether spin–orbit coupling has inverted the bands.", "The magnetic orders were compared without spin–orbit coupling, which is strong on Ir, and can change which is lowest.", "r²SCAN can give a metal moments that are too large, or that the real one lacks, and can choose the wrong order."], "caution": "Some of these results are doubtful; see the notes after them.", "structure": {"cell": {"a": 5.713, "b": 5.757, "c": 5.887, "alpha": 95.21, "beta": 103.7, "gamma": 100.19}, "sites": [["Na", "2i", 0.1422, 0.557, 0.2666], ["Na", "2i", 0.281, 0.1023, 0.57], ["Na", "2i", 0.4242, 0.7327, 0.9039], ["Ir", "1a", 0, 0, 0], ["O", "2i", 0.0524, 0.8297, 0.7316], ["O", "2i", 0.1746, 0.287, 0.932], ["O", "2i", 0.3056, 0.9412, 0.1951], ["O", "2i", 0.4422, 0.4994, 0.5861]], "relaxed_in": "r²SCAN", "starting_structure": "a calculated one from the Alexandria database"}, "values": {"plasma_frequency_eV": 0.34, "rms_fermi_velocity_1e5_m_per_s": 0.54, "resistivity_times_mean_free_path_1e-16_ohm_m2": 264, "lowest_plasma_frequency_eV": 0.27, "highest_plasma_frequency_eV": 0.4, "resistivity_times_mean_free_path_along_best_axis_1e-16_ohm_m2": 209, "resistivity_times_mean_free_path_along_worst_axis_1e-16_ohm_m2": 354, "spin_polarisation_of_current_percent": 100}, "ground_state": {"method": "r²SCAN", "program": "dft", "energy_above_hull_meV_per_atom": 27, "magnetic_order": "ferromagnetic"}, "notes_on_the_results": {"notes": ["The plasma frequency is 0.40 eV at 7° from c, 0.33 at 24° from [1−10] and 0.27 at 19° from the normal to the ac plane, with a root mean square of 0.34.", "The resistivity times λ is 209 × 10⁻¹⁶ Ω m² at 4° from c, 266 at 20° from [1−10] and 354 at 21° from [110], with a harmonic mean of 264.", "The mean plasma frequency is 0.34 eV for the majority spin and 0.00 eV for the minority spin, which add in squares. In these sums the two spins have 0.18 and 0.00 states per eV and atom. With one relaxation time, the current's spin polarisation is 100%, in favour of the majority spin.", "In this method it has few carriers, whose number rests on a slight overlap of the bands, so these figures are only rough.", "The remaining notes are on the crystal's structure and ground state.", "The crystal's relaxation moved far from the starting structure.", "The crystal's relaxation began in space group R-3 with 15 atoms in the primitive cell, and didn't keep that symmetry.", "The crystal's O₂ or O₃ groups have unpaired electrons, which r²SCAN spreads into a band. The superoxides of K, Rb and Cs are really insulators (Kováčik et al., 2012, arXiv:1206.1423), and this crystal may well be one too."]}, "run_times": {"this_property": ["r²SCAN single point with band energies, 6 runs (15 atoms, 540 k-points, spin-polarised): from 71 s (bands at 626 k-points) to 2.3 min (bands at 845 k-points) on 16 vCPUs (Intel Xeon), summing to 9.8 min.", "BoltzTraP2, band interpolation and Boltzmann transport, 3 runs (15 atoms, 5 bands): from 4 s (218 irreducible k-points) to 14 s (1,691 irreducible k-points) on 4 vCPUs (AMD EPYC), summing to 22 s.", "Together these used 2.6 vCPU-hours."]}}